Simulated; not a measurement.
{"formula": "NaMg3AlMo5O20", "space_group": "P-1", "property": "relaxed structure and formation energy", "method": {"name": "r²SCAN", "program": "dft", "known_error": "On oxides and halides in our tests, it missed measured formation enthalpies by 0.07 eV per atom and volumes by 1% on average. Its competing phases and elements may have used any of our builds. Put on one zero, their energies agreed within 0.13 meV per atom in nine of ten, but about one magnetic run in fifty ended in another state."}, "notes": ["A learned potential took the relaxation's first steps, and DFT finished it. No distortion of lower symmetry was looked for, except any that an order of spins or orbitals brings, so the crystal may be unstable against one.", "The hull is built from a list of measured and predicted phases of these elements, in the same method. Most of those were relaxed by a learned potential and then loosely by DFT, which in a few left the potential's cell as it was.", "In our tests the cohesive energies of 22 transition metals missed by 0.4 eV per atom on average, and a compound carries its elements' errors in proportion.", "A label such as Mg1 counts that element's sites, in the structure's order.", "Our list of phases has no other structure of this formula, so none was compared.", "In a wide-gap oxide of Ti, V, Nb, Ta, Mo or W, the gap in r²SCAN is typically 0 to 15% below the measured edge of absorption, by our tests."], "values": {"formation_energy_eV_per_atom": -2.458, "energy_above_hull_meV_per_atom": 0, "cohesive_energy_eV_per_atom": 5.62, "band_gap_eV": 4.09, "gap_is_direct": true, "least_direct_gap_eV": 4.09, "density_g_per_cm3": 3.75, "volume_Å3_per_atom": 13.63, "magnetic_order": "none", "dimensions_of_bonding": 3, "is_polar": false, "nearest_neighbours_Å": {"Mo–O": 1.72, "Al–O": 1.86, "Mg–O": 2.01, "Na–O": 2.25}, "neighbours": {"Na": "5 O at 2.25 to 2.64 Å [1 more O at 3.15 Å]", "Mg1, Mg2 and Mg3": "6 O at 2.01 to 2.16 Å [MgO₆ octahedron, angles 76 to 104°]", "Al": "6 O at 1.86 to 2.00 Å [AlO₆ octahedron, angles 84 to 95°]", "Mo1, Mo2, Mo3, Mo4 and Mo5": "4 O at 1.72 to 1.84 Å [MoO₄ tetrahedron, angles 104 to 118°]", "O1": "1 Mo at 1.82 Å, 1 Al at 1.95 Å (Mo–O–Al 137°) and 1 Na at 2.36 Å", "O2, O3 and O4": "1 Mo at 1.78 to 1.80 Å and 2 Mg at 2.04 to 2.11 Å", "O5 and O7": "1 Mo at 1.74 to 1.77 Å, 1 Mg at 2.09 to 2.12 Å and 1 Na at 2.37 to 2.64 Å", "O6, O8, O9, O10, O14, O18, O19 and O20": "1 Mo at 1.73 to 1.77 Å and 1 Mg at 2.01 to 2.09 Å", "O11": "1 Mo at 1.84 Å, 1 Al at 2.00 Å, 1 Mg at 2.16 Å and 1 Na at 2.54 Å", "O12": "1 Mo at 1.83 Å, 1 Al at 1.88 Å and 1 Mg at 2.07 Å", "O13, O15 and O17": "1 Mo at 1.77 to 1.79 Å and 1 Al at 1.86 to 1.92 Å (Mo–O–Al 155 to 163°)", "O16": "1 Mo at 1.72 Å and 1 Na at 2.25 Å"}, "shortest_distances_of_other_pairs_Å": {"Mg–Al": 3.11, "Mg–Mg": 3.12, "Na–Mo": 3.18, "Na–Al": 3.27, "Al–Mo": 3.32, "Mg–Mo": 3.36, "Na–Mg": 3.9, "Mo–Mo": 3.97}, "lowest_mixture_of_other_formulas": [{"formula": "Na2Mg5Mo6O24", "space_group": "P1", "share_of_atoms": 0.617, "formation_energy_eV_per_atom": -2.45, "structure_is_from": "the Materials Project"}, {"formula": "Al2Mo3O12", "space_group": "Pbcn", "share_of_atoms": 0.283, "formation_energy_eV_per_atom": -2.462, "structure_is_from": "the Materials Project"}, {"formula": "MgMoO4", "space_group": "C2/m", "share_of_atoms": 0.1, "formation_energy_eV_per_atom": -2.492, "structure_is_from": "the Materials Project"}], "energy_above_that_mixture_meV_per_atom": 0}, "measured": ["Measured: volume 13.68 Å³/atom (diffraction)."], "structure": {"cell": {"a": 6.846, "b": 6.929, "c": 17.607, "alpha": 87.94, "beta": 87.7, "gamma": 78.66}, "sites": [["Na", "2i", 0.1086, 0.3363, 0.3107], ["Mg", "2i", 0.168, 0.0853, 0.1138], ["Mg", "2i", 0.1837, 0.8277, 0.4932], ["Mg", "2i", 0.2231, 0.5722, 0.8746], ["Al", "2i", 0.2523, 0.3008, 0.7358], ["Mo", "2i", 0.2139, 0.8257, 0.2824], ["Mo", "2i", 0.2484, 0.5466, 0.0876], ["Mo", "2i", 0.2722, 0.3063, 0.5308], ["Mo", "2i", 0.2714, 0.0611, 0.9032], ["Mo", "2i", 0.3179, 0.7799, 0.6928], ["O", "2i", 0.037, 0.6682, 0.2675], ["O", "2i", 0.085, 0.388, 0.1229], ["O", "2i", 0.1251, 0.1334, 0.5049], ["O", "2i", 0.1462, 0.8712, 0.879], ["O", "2i", 0.1559, 0.0562, 0.2338], ["O", "2i", 0.1616, 0.7941, 0.1134], ["O", "2i", 0.1764, 0.7998, 0.6117], ["O", "2i", 0.1949, 0.8767, 0.3781], ["O", "2i", 0.1996, 0.5311, 0.4814], ["O", "2i", 0.1969, 0.1215, 0.9959], ["O", "2i", 0.2266, 0.589, 0.7517], ["O", "2i", 0.2346, 0.2853, 0.8428], ["O", "2i", 0.2525, 0.3432, 0.6309], ["O", "2i", 0.26, 0.5354, 0.9887], ["O", "2i", 0.2859, 0.0197, 0.7324], ["O", "2i", 0.4355, 0.2969, 0.333], ["O", "2i", 0.4666, 0.7184, 0.2619], ["O", "2i", 0.4752, 0.0355, 0.1028], ["O", "2i", 0.4777, 0.457, 0.1284], ["O", "2i", 0.4819, 0.7905, 0.494]], "relaxed_in": "r²SCAN", "before_relaxation": {"source": "a calculated one from the Materials Project", "space_group": "P-1", "cell": {"a": 6.958, "b": 7.032, "c": 17.954, "alpha": 87.74, "beta": 87.8, "gamma": 78.92}, "sites": [["Na", "2i", 0.1105, 0.3324, 0.309], ["Mg", "2i", 0.1694, 0.0831, 0.113], ["Mg", "2i", 0.1855, 0.8287, 0.4925], ["Mg", "2i", 0.2208, 0.5727, 0.8738], ["Al", "2i", 0.2503, 0.3023, 0.7351], ["Mo", "2i", 0.2169, 0.8223, 0.283], ["Mo", "2i", 0.2476, 0.546, 0.0856], ["Mo", "2i", 0.2699, 0.3071, 0.5317], ["Mo", "2i", 0.2726, 0.0618, 0.9022], ["Mo", "2i", 0.3184, 0.7829, 0.6926], ["O", "2i", 0.0389, 0.6651, 0.2676], ["O", "2i", 0.0875, 0.3846, 0.1233], ["O", "2i", 0.1232, 0.1341, 0.5043], ["O", "2i", 0.1446, 0.8715, 0.8795], ["O", "2i", 0.1604, 0.0506, 0.2327], ["O", "2i", 0.161, 0.794, 0.1102], ["O", "2i", 0.1821, 0.8006, 0.6103], ["O", "2i", 0.1932, 0.8782, 0.378], ["O", "2i", 0.2012, 0.5323, 0.4819], ["O", "2i", 0.2063, 0.12, 0.9953], ["O", "2i", 0.2266, 0.5903, 0.7513], ["O", "2i", 0.2335, 0.2866, 0.8411], ["O", "2i", 0.2461, 0.3449, 0.6314], ["O", "2i", 0.2517, 0.5334, 0.9873], ["O", "2i", 0.2825, 0.0235, 0.7314], ["O", "2i", 0.4341, 0.2911, 0.3315], ["O", "2i", 0.4703, 0.715, 0.2643], ["O", "2i", 0.4749, 0.0356, 0.1056], ["O", "2i", 0.4806, 0.4605, 0.124], ["O", "2i", 0.4835, 0.79, 0.4912]]}}, "notes_on_the_results": {"notes": ["Through its 5 O, Na shares edges with 1 Al and 1 Mo, and corners with 3 Mg and 3 Mo. Through their 6 O, Mg1 and Mg2 each share an edge with 1 Mg, and corners with 1 Na and 6 Mo. Through its 6 O, Mg3 shares edges with 1 Mg and 1 Al, and corners with 1 Na and 6 Mo. Through its 6 O, Al shares edges with 1 Na and 1 Mg, and corners with 6 Mo. Through its 4 O, each Mo shares an edge with 0 to 1 Na, and corners with 0 to 2 Na, 2 to 5 Mg and 0 to 2 Al.", "The formation energy is relative to bcc Na, hcp Mg, fcc Al, bcc Mo and O₂ molecules.", "The relaxed crystal is itself among the listed phases, one from the Materials Project, and the Materials Project or the COD lists a sample in its space group.", "No moments survive from a start with parallel spins.", "The band gap is direct, at Γ. The conduction bands are as low at the zone-boundary point k = (0, 0, 0.5), to within 0.01 eV. Here k is in the reciprocal axes of the conventional cell."]}, "run_times": {"relaxation_and_ground_state": ["The learned potential PET-MAD, first guess at the structure, which DFT may not use (60 atoms): 28 s on 4 vCPUs (AMD EPYC).", "r²SCAN single point, 2 runs (60 atoms): 24 s (12 k-points, spin-polarised) and 35 s (60 k-points) on 16 vCPUs.", "r²SCAN relaxation (60 atoms, 12 k-points, 7 steps): 26 s on 16 vCPUs (AMD EPYC).", "r²SCAN single point with band energies, 2 runs (60 atoms, 12 k-points): 40 s (bands at 54 k-points) and 47 s (bands at 53 k-points) on 16 vCPUs (AMD EPYC).", "Together these used 48 vCPU-minutes."]}}